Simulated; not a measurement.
{"film": "amorphous SiO₂ of ordinary density, built by bond switching", "guest": "Sn", "charge": "+1", "method": "Plane-wave PAW DFT in our DFT code, at Γ, in fixed periodic cells with one added atom of the guest. Many starts were proposed by a learned potential, and r²SCAN found every structure here, with a cutoff of 330 eV, coarse grids and a held total spin. Energies are single points at those structures, with a free spin and the program's search for lower electronic states, in r²SCAN, r²SCAN+rVV10 and PBEsol at 570 eV, and in HSE06 and DD-PBE0 at 510 eV. (The cutoffs are smooth, and the program's warnings quote their upper ends, 10% higher.) Another method may prefer another site, spin or path than r²SCAN's. DD-PBE0 is PBE0 with 1/ε∞ of exact exchange, here 0.47. A full shell with a wide gap was tested for a magnetic state only in r²SCAN. There is no spin–orbit coupling, and no thermal or zero-point term. A cell's highest filled and lowest empty Kohn–Sham levels are given where they lie at the guest, shifted for its images, which can put them outside the gap.", "cells": "The film is modelled by 5 periodic cells, with no surface, which were chosen from 12 for a low energy and a wide gap. Each was built from chosen groups, with no dangling bond, by Wooten, Winer and Weaire's bond switching on our own rough springs, at a chosen 2.2 g/cm³, so its chemistry is assumed, and a deposited film has more defects. The learned potential PET-MAD-S 1.6 then relaxed each, with or without a brief anneal, and kept whichever of 50 or more local disturbances lowered it, and r²SCAN+rVV10 relaxed it to zero stress. This record uses 2 of them.", "check_against_measurements": "This film and charge haven't been checked. In the method's main check, which it missed, singly charged ions' barriers in SiO₂ and As₂Se₃ were about a quarter too low. Six looser comparisons were from 56% too low to 31% too high, and four disputed or doubtful measurements were missed by factors of 2 to 9.", "known_errors": "Cells' barriers scatter by a median 21% of their mean. A missed chain leaves a barrier too high, and a missed site too low. Searched twice as hard from another seed, 11 barriers under 2.8 eV moved by a mean of 7% (37% at worst). Higher ones are usually too high: 11 moved by a mean of 12% (39% at worst), mostly downwards. The RPA, at r²SCAN's structures, differed from 113 full shells' barriers by a mean of 4%, and VASP's r²SCAN from 14 barriers by 1%. In cells four times as large, 9 barriers at charge +1 moved by a mean of 1.4%, and 3 other saddles weren't found again. Real films have rarer and deeper traps, and other defects, than a few small cells do.", "film_alone": {"atoms_in_a_cell": {"Si": 36, "O": 72}, "density_g_per_cm3": 2.27, "r²SCAN_permittivity_at_Γ_as_a_median_of_three_cells": {"static": 3.81, "optical": 2.13}, "gap_at_Γ_eV": {"r²SCAN": 6.45, "r²SCAN+rVV10": 6.32, "PBEsol": 5.72, "HSE06": 7.55, "DD-PBE0": 10.63}}, "definitions": "A cell's barrier is the highest top on the lowest chain of hops found that takes the guest from its lowest site to a site at least 10 Å away, and counts from the lowest site. The search, in r²SCAN, pulled the guest from the low sites in many directions, ran elastic bands between some of them, converged the saddles that mattered, and relaxed to both sides of each. The other methods were run only at the first site and r²SCAN's one or two highest tops, so they can miss their own highest. It's that atom's own barrier, with no field and no other defect. The charge is the whole cell's, and the barrier has no correction for its images. The film's strain energy is that of its atoms as they stand, with the guest taken away, over the untouched film. Its lasting change compares the last site with the first, each emptied and relaxed. Two of the film's atoms count as bonded up to 0.33 Å over their covalent radii's sum, unless both are Si, Ge, B or P and they share two or more N, O or C neighbours. A bond is listed as broken or made only if their distance also changes by over 0.5 Å, and a metal's contacts with metals, Si or Ge aren't listed.", "this_charge's_mean_energy_over_the_stablest_at_mid-gap_eV": {"r²SCAN": 0.0, "HSE06": 0.0}, "mean_barrier_eV": {"r²SCAN": 0.7, "r²SCAN+rVV10": 0.69, "PBEsol": 0.58, "HSE06": 0.72, "DD-PBE0": 0.66}, "methods_spread_percent_of_r²SCAN's": 20, "methods_agree_on_the_cells'_order": true, "rates": {"about": "log₁₀ of the rate a second of such a move, from each method's mean barrier, with an assumed prefactor of 10¹³ a second, no field, and the film and the charge unchanged. An error of 0.2 eV is 1.5 powers of ten at 400 °C.", "100 °C": {"r²SCAN": 3.5, "r²SCAN+rVV10": 3.7, "PBEsol": 5.2, "HSE06": 3.3, "DD-PBE0": 4.1, "r²SCAN's_slowest_and_fastest_cells": [-0.1, 7.3]}, "400 °C": {"r²SCAN": 7.8, "r²SCAN+rVV10": 7.8, "PBEsol": 8.7, "HSE06": 7.6, "DD-PBE0": 8.1, "r²SCAN's_slowest_and_fastest_cells": [5.8, 9.8]}}, "by_cell": {"cell 1": {"search": "238 pulls and 20 bands met 44 sites and 13 converged saddles, in 4,548 force calls, of which the last 3,605 gained little or nothing.", "barrier_eV": {"r²SCAN": 0.42, "r²SCAN+rVV10": 0.42, "PBEsol": 0.35, "HSE06": 0.47, "DD-PBE0": 0.4}, "r²SCAN": {"lowest_site": {"film's_bonds_changed": "none", "neighbours_Å": "O 2.46, O 2.56", "guest's_Bader_charge_e": 0.87, "cell's_moment_μB": 1.0, "guest's_Hirshfeld_moment_μB": 0.81, "highest_filled_level": {"over_the_film's_valence_edge_eV": 2.37, "share_on_the_guest": 0.77}, "lowest_empty_level": {"over_the_film's_valence_edge_eV": 4.11, "share_on_the_guest": 0.63}, "film's_strain_energy_eV": 0.42, "atoms_within_3.6_Å_of_the_guest_xyz": "O 1.27 -1.69 -1.26; O -1.73 0.19 -1.87; O -1.18 -2.32 -1.80; O -0.82 2.68 -1.87; O 2.25 -0.89 2.40; Si 0.31 -2.93 -1.86; Si -2.30 -1.30 -2.37; Si -1.64 1.60 -2.76"}, "highest_top": {"distance_from_the_lowest_site_Å": 9.3, "film's_bonds_changed_since_then": "none", "neighbours_Å": "O 2.38, O 2.43", "guest's_Bader_charge_e": 0.85, "cell's_moment_μB": 1.0, "guest's_Hirshfeld_moment_μB": 0.79, "highest_filled_level": {"over_the_film's_valence_edge_eV": 2.88, "share_on_the_guest": 0.74}, "lowest_empty_level": {"over_the_film's_valence_edge_eV": 4.43, "share_on_the_guest": 0.58}, "film's_strain_energy_eV": 0.5, "atoms_within_3.6_Å_of_the_guest_xyz": "O 0.61 -0.34 -2.27; O 0.37 2.40 0.10; O -2.14 -0.32 1.89; O -1.10 2.05 2.20; O 0.09 -0.08 3.22; Si -1.34 0.63 2.95; O -1.18 -2.33 -2.04; Si 0.20 -1.89 -2.72; O 1.64 2.08 -2.08; Si 0.84 1.08 -3.09; O -2.44 -2.35 0.15; Si -0.40 3.20 1.32; Si 0.96 3.25 -1.19"}, "hops": [{"top_eV": 0.41, "neighbours_at_the_top_Å": "O 2.46", "next_site_eV": 0.18, "neighbours_there_Å": "O 2.57, O 2.61", "guest_moves_Å": 5.9, "film's_largest_move_Å": 0.2, "lesser_sites_passed": 3}, {"top_eV": 0.34, "neighbours_at_the_top_Å": "O 2.56", "next_site_eV": 0.26, "neighbours_there_Å": "O 2.54", "guest_moves_Å": 1.6, "film's_largest_move_Å": 0.2}, {"top_eV": 0.37, "neighbours_at_the_top_Å": "O 2.50, O 2.61", "next_site_eV": 0.3, "neighbours_there_Å": "O 2.50, O 2.60, O 2.61", "guest_moves_Å": 1.7, "film's_largest_move_Å": 0.2}, {"top_eV": 0.42, "neighbours_at_the_top_Å": "O 2.38, O 2.43", "next_site_eV": 0.02, "neighbours_there_Å": "O 2.43, O 2.48", "guest_moves_Å": 2.3, "film's_largest_move_Å": 0.2}], "film's_bonds_changed_at_the_end": "none", "lasting_change_in_the_film_eV": 0.0}}, "cell 2": {"search": "248 pulls and 4 bands met 34 sites and 7 converged saddles, in 4,538 force calls, of which the last 3,662 gained little or nothing.", "barrier_eV": {"r²SCAN": 0.97, "r²SCAN+rVV10": 0.96, "PBEsol": 0.81, "HSE06": 0.98, "DD-PBE0": 0.93}, "r²SCAN": {"lowest_site": {"film's_bonds_changed": "none", "neighbours_Å": "O 2.56, O 2.58, O 2.61", "guest's_Bader_charge_e": 0.88, "cell's_moment_μB": 1.0, "guest's_Hirshfeld_moment_μB": 0.76, "highest_filled_level": {"over_the_film's_valence_edge_eV": 2.66, "share_on_the_guest": 0.71}, "lowest_empty_level": {"over_the_film's_valence_edge_eV": 4.32, "share_on_the_guest": 0.62}, "film's_strain_energy_eV": 0.39, "atoms_within_3.6_Å_of_the_guest_xyz": "O -1.43 2.10 0.31; O 0.25 0.97 -2.38; O 1.42 -2.06 -0.74; O -1.93 0.78 2.46; O 0.12 -1.43 -2.93; O 2.27 -1.61 1.78; O -2.93 -0.05 -1.73; O 0.50 3.23 -1.06; Si -2.62 1.77 1.39; Si -0.53 3.46 0.17; Si 2.67 -2.26 0.35; Si 1.40 -2.23 -2.38"}, "highest_top": {"distance_from_the_lowest_site_Å": 6.9, "film's_bonds_changed_since_then": "none", "neighbours_Å": "O 2.34, O 2.49, O 2.52, O 2.54", "guest's_Bader_charge_e": 0.85, "cell's_moment_μB": 1.0, "guest's_Hirshfeld_moment_μB": 0.75, "highest_filled_level": {"over_the_film's_valence_edge_eV": 3.03, "share_on_the_guest": 0.7}, "lowest_empty_level": {"over_the_film's_valence_edge_eV": 4.71, "share_on_the_guest": 0.65}, "film's_strain_energy_eV": 0.72, "atoms_within_3.6_Å_of_the_guest_xyz": "O -1.07 -1.84 -0.97; O -0.61 0.87 -2.26; O 0.55 2.40 -0.52; O 0.70 -2.30 0.82; O 0.77 1.77 2.17; O 0.80 -0.66 2.85; Si -0.25 -3.06 -0.23; Si 0.39 2.87 1.07; Si -0.42 2.45 -1.85; Si 1.55 -1.89 2.13"}, "hops": [{"top_eV": 0.43, "neighbours_at_the_top_Å": "O 2.35", "next_site_eV": 0.25, "neighbours_there_Å": "O 2.52, O 2.58", "guest_moves_Å": 5.4, "film's_largest_move_Å": 0.3, "lesser_sites_passed": 2}, {"top_eV": 0.97, "neighbours_at_the_top_Å": "O 2.34, O 2.49, O 2.52, O 2.54", "next_site_eV": 0.21, "neighbours_there_Å": "O 2.43, O 2.47", "guest_moves_Å": 4.8, "film's_largest_move_Å": 0.3}, {"top_eV": 0.58, "neighbours_at_the_top_Å": "O 2.39", "next_site_eV": 0.35, "neighbours_there_Å": "O 2.57, O 2.58", "guest_moves_Å": 3.2, "film's_largest_move_Å": 0.2}], "film's_bonds_changed_at_the_end": "none", "lasting_change_in_the_film_eV": 0.0}}}, "run_times": ["further relaxations at one charge, in r²SCAN at the searches' cutoff, in our DFT code, 2 runs (109 atoms): 79 to 104 s each on one H100.", "a stretch of the search for hops, in r²SCAN at the searches' cutoff, in our DFT code, 2 runs (109 atoms): 1,074 to 1,093 s each on one H100.", "single points in r²SCAN, with the search for lower states, in our DFT code, 5 runs (108 to 109 atoms): 150 to 578 s each on 8 vCPUs (AMD EPYC 9755).", "single points in r²SCAN, then r²SCAN+rVV10, then PBEsol, with the search for lower states, in our DFT code, 5 runs (109 atoms): 170 to 320 s each on 8 vCPUs (AMD EPYC 9755).", "single points in HSE06, then DD-PBE0, with the search for lower states, in our DFT code, 5 runs (109 atoms): 22 to 27 s each on one H100.", "relaxations of the film with the guest taken out, in r²SCAN at the searches' cutoff, in our DFT code, 2 runs (108 atoms): 126 to 161 s each on 4 vCPUs (AMD EPYC 9755)."]}